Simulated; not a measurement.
{"material": "amorphous B₆₅N₃₅ at 2.160 g/cm³", "family": "covalent amorphous films", "design": {"base": "B", "second": "N", "second_percent": 35, "third": null, "third_percent": 0, "fourth": null, "fourth_percent": 0, "packing": 67}, "nominal_atomic_percent": {"B": 65.0, "N": 35.0}, "method": "One cell of this glass, which learned potentials quenched from the melt and DFT then relaxed. One cell's values scatter about the glass's. Springs hindered gas molecules from forming while it was hot, and where there is Si they also hinder any O from bonding to C or H. The density is an input. So fast a quench leaves far more dangling bonds than a real film has, and the composition may really crystallise or unmix. VASP then calculated the cells in r²SCAN+rVV10 at one k-point, without spin. A cell counts as relaxed if no force is over 0.15 eV/Å. A learned potential proposes how the ions follow a strain or a field, and directions in which it slides are pinned. That can leave one cell's modulus a fifth too high. The moduli are Voigt's averages, an upper bound. Neighbours are counted within 0.4 Å of the sum of their covalent radii but not across four-membered rings, and their means are over the atoms other than hydrogen. The mean bond length averages each kind of bond's median, and leaves out bonds to hydrogen. The formation energy is from the elements' crystals and molecules, whose runs had their own cutoff and k-meshes, with no correction. The electrons' responses are plain r²SCAN's. The spectrum is of independent electrons on a finer mesh, with the empty bands raised by HSE06's shift. The index is at 633 nm, from ε∞ in a finite field, with that spectrum's dispersion. A defect's absorption can pull a cell's index below √ε∞.", "check_against_measurements": {"summary": "Against measurements on deposited films, at their measured densities, this method's mean error, and its root-mean-square error in a change, were: Young's modulus 15% high and 31% (9 cases, and 4 with no value); index 31% high and 76% (10 cases, and 7 with no value); dielectric constant κ 4% low and 23% (13 cases, and 1 with no value). Over amorphous materials of all sorts, they were 1% high and 2% for 50 bond lengths, and 1% high and 13% for 53 coordination numbers. The index did no better than predicting no change. No formation energy or thermal conductivity was compared.", "properties": {"Young's modulus": {"bar": "missed, with an error in a change of 31%, against a bar of 22% and 143% for predicting no change", "least_change_taken_as_resolved": "37%"}, "dielectric constant κ": {"bar": "missed, with an error in a change of 23%, against a bar of 15% and 40% for predicting no change", "least_change_taken_as_resolved": "27%"}, "mean bond length": {"bar": "missed, with an error in a change of 2.7% among films, against a bar of 2% and 22% for predicting no change", "least_change_taken_as_resolved": "4%"}, "mean coordination number": {"bar": "missed, with an error in a change of 13% (15% among films), against a bar of 10% and 69% for predicting no change", "least_change_taken_as_resolved": "17%"}}, "failed": {"refractive index": "an error in a change of 76%, against a bar of 3.5% and 18% for predicting no change"}}, "atoms_in_the_cell": {"B": 65, "N": 35}, "density_g_per_cm3": 2.16, "youngs_modulus_gpa": 235.367, "mean_coordination": 3.8, "mean_bond_length_angstrom": 1.596, "formation_energy_ev_per_atom": -0.585, "pressure_gpa": -1.443, "bulk_modulus_gpa": 172.604, "shear_modulus_gpa": 92.466, "hse06_gap_between_levels_at_gamma_ev": 1.286, "failures": ["It gave no response to a field. The electrons didn't reach self-consistency."], "structure_from_the_learned_potential": {"cubic_cell_side_angstrom": 9.716, "positions_angstrom": {"B": [[9.032, 4.669, 8.177], [4.213, 7.718, 5.041], [3.443, 4.376, 8.696], [8.55, 2.261, 4.296], [7.065, 7.149, 2.181], [4.018, 6.321, 2.817], [7.68, 6.765, 7.538], [6.287, 8.864, 4.673], [2.044, 3.808, 6.638], [2.241, 5.199, 3.987], [1.514, 7.132, 2.014], [5.835, 0.889, 4.989], [1.343, 3.88, 3.235], [8.06, 5.684, 2.513], [0.164, 4.451, 0.833], [4.371, 9.184, 9.127], [7.642, 3.288, 6.719], [0.536, 4.983, 4.411], [3.193, 4.601, 5.502], [2.611, 9.552, 1.274], [6.392, 7.812, 9.485], [0.349, 4.126, 5.965], [8.16, 6.211, 0.172], [7.51, 2.143, 8.794], [4.596, 5.11, 6.463], [3.013, 3.66, 3.955], [7.292, 2.22, 5.389], [0.202, 3.251, 4.45], [3.304, 8.849, 6.962], [5.99, 2.361, 4.164], [1.711, 7.293, 5.927], [9.584, 1.016, 9.222], [9.668, 6.573, 2.255], [2.424, 4.907, 1.436], [1.239, 3.044, 8.82], [1.721, 2.427, 4.143], [7.351, 8.551, 3.317], [6.361, 5.684, 3.038], [6.308, 0.955, 3.196], [4.368, 2.769, 3.562], [8.52, 7.365, 3.174], [9.103, 5.953, 3.8], [1.158, 2.504, 5.778], [7.9, 6.369, 4.875], [6.286, 2.833, 1.055], [8.965, 8.186, 6.216], [5.814, 3.991, 8.575], [5.677, 7.997, 2.992], [7.289, 0.34, 5.627], [1.145, 9.709, 6.493], [5.544, 2.356, 2.433], [4.803, 4.776, 1.056], [7.922, 0.791, 1.186], [5.353, 9.039, 1.698], [4.383, 1.827, 4.957], [2.269, 0.645, 8.671], [2.932, 2.767, 5.43], [0.38, 9.339, 1.658], [1.624, 5.543, 5.674], [8.828, 0.977, 3.302], [5.651, 6.182, 5.551], [5.598, 8.116, 7.186], [3.992, 1.282, 2.847], [8.926, 0.992, 6.87], [1.604, 1.066, 3.202]], "N": [[1.607, 8.47, 1.464], [3.067, 7.909, 5.864], [5.176, 0.675, 2.298], [8.19, 6.946, 6.178], [0.48, 1.236, 6.255], [1.266, 4.091, 1.724], [5.404, 8.735, 0.297], [0.347, 0.418, 2.886], [1.206, 1.619, 9.054], [5.786, 3.976, 0.323], [6.853, 3.169, 8.008], [8.584, 1.403, 8.235], [4.428, 7.404, 3.655], [2.299, 0.041, 7.362], [3.471, 4.796, 0.428], [5.571, 7.804, 5.719], [8.922, 5.533, 1.216], [7.219, 7.146, 0.688], [2.605, 6.076, 2.504], [6.592, 7.593, 8.058], [6.57, 5.819, 4.514], [0.682, 8.319, 6.157], [7.596, 0.373, 2.642], [4.504, 8.84, 7.729], [9.146, 0.192, 0.645], [2.746, 0.724, 2.397], [8.832, 4.093, 6.836], [4.685, 4.653, 7.866], [8.348, 5.91, 8.503], [2.337, 3.725, 8.108], [8.263, 9.456, 6.417], [0.107, 3.97, 9.197], [7.224, 1.874, 0.483], [5.049, 5.435, 2.323], [3.2, 0.119, 9.652]]}}, "structure_relaxed_by_dft": {"cubic_cell_side_angstrom": 9.716, "positions_angstrom": {"B": [[8.992, 4.654, 8.167], [4.228, 7.722, 5.032], [3.462, 4.375, 8.694], [8.55, 2.148, 4.377], [7.141, 7.199, 2.151], [4.052, 6.296, 2.835], [7.666, 6.778, 7.552], [6.308, 8.875, 4.688], [2.031, 3.856, 6.632], [2.219, 5.187, 3.981], [1.521, 7.103, 2.045], [5.839, 0.916, 4.988], [1.323, 3.868, 3.229], [7.996, 5.649, 2.492], [0.158, 4.44, 0.817], [4.361, 9.173, 9.1], [7.577, 3.303, 6.701], [0.511, 4.959, 4.41], [3.163, 4.608, 5.485], [2.591, 9.516, 1.25], [6.409, 7.854, 9.477], [0.311, 4.134, 5.97], [8.173, 6.24, 0.161], [7.518, 2.15, 8.807], [4.582, 5.11, 6.45], [2.981, 3.64, 3.93], [7.202, 2.278, 5.382], [0.166, 3.225, 4.437], [3.323, 8.871, 6.922], [5.971, 2.379, 4.119], [1.7, 7.295, 5.927], [9.618, 1.059, 9.243], [9.699, 6.461, 2.284], [2.459, 4.884, 1.445], [1.24, 3.069, 8.795], [1.708, 2.413, 4.139], [7.346, 8.592, 3.322], [6.412, 5.493, 3.07], [6.304, 0.998, 3.172], [4.327, 2.771, 3.512], [8.444, 7.282, 3.253], [9.075, 5.923, 3.808], [1.129, 2.513, 5.785], [7.885, 6.373, 4.931], [6.3, 2.853, 1.058], [8.963, 8.236, 6.199], [5.831, 4.007, 8.58], [5.693, 8.038, 2.979], [7.324, 0.429, 5.6], [1.168, 0.007, 6.47], [5.582, 2.427, 2.452], [4.825, 4.771, 1.064], [7.934, 0.797, 1.193], [5.346, 9.056, 1.676], [4.36, 1.834, 5.002], [2.284, 0.662, 8.642], [2.909, 2.768, 5.438], [0.374, 9.342, 1.686], [1.603, 5.534, 5.679], [8.834, 0.858, 3.398], [5.656, 6.154, 5.557], [5.627, 8.161, 7.165], [3.968, 1.326, 2.717], [8.969, 0.977, 6.935], [1.602, 1.024, 3.218]], "N": [[1.574, 8.422, 1.472], [3.067, 7.901, 5.839], [5.163, 0.647, 2.303], [8.186, 6.978, 6.193], [0.476, 1.242, 6.263], [1.264, 4.101, 1.704], [5.396, 8.75, 0.278], [0.352, 0.298, 2.979], [1.236, 1.639, 9.03], [5.821, 4.004, 0.328], [6.866, 3.177, 8.024], [8.611, 1.418, 8.263], [4.486, 7.401, 3.645], [2.325, 0.07, 7.322], [3.493, 4.789, 0.437], [5.6, 7.843, 5.695], [8.91, 5.533, 1.212], [7.284, 7.226, 0.674], [2.631, 6.062, 2.52], [6.6, 7.621, 8.055], [6.583, 5.775, 4.552], [0.684, 8.34, 6.166], [7.587, 0.371, 2.633], [4.52, 8.86, 7.698], [9.198, 0.246, 0.678], [2.712, 0.723, 2.331], [8.788, 4.099, 6.827], [4.701, 4.657, 7.857], [8.326, 5.907, 8.503], [2.335, 3.764, 8.106], [8.25, 9.494, 6.428], [0.1, 3.98, 9.182], [7.235, 1.882, 0.498], [5.08, 5.402, 2.355], [3.16, 0.047, 9.626]]}}, "run_times": ["melt and quenches on learned NEPs in LAMMPS, and an anneal on PET-MAD-S 1.6, 6 runs (100 atoms): 5,308 to 5,864 s each on 4 vCPUs (AMD EPYC).", "r²SCAN+rVV10 relaxation in VASP, 6 runs (100 atoms): 363 to 1,090 s each on 16 vCPUs (AMD EPYC, Intel Xeon).", "r²SCAN response to a field in VASP, 3 runs (100 atoms): 534 to 1,160 s each on 16 vCPUs (AMD EPYC, Intel Xeon).", "r²SCAN+rVV10 force constants in VASP, 3 runs (100 atoms): 523 to 640 s each on 16 vCPUs (AMD EPYC, Intel Xeon).", "r²SCAN+rVV10 elastic constants in VASP, 5 runs (100 atoms): 536 to 1,099 s each on 16 vCPUs (AMD EPYC, Intel Xeon).", "HSE06 levels in VASP, 4 runs (100 atoms): 38 to 83 s each on 16 vCPUs (AMD EPYC, Intel Xeon).", "r²SCAN optical spectrum in VASP, 4 runs (100 atoms): 157 to 390 s each on 16 vCPUs (AMD EPYC, Intel Xeon).", "r²SCAN+rVV10 elastic constants in VASP, with no result: 197 s on 16 vCPUs (Intel Xeon).", "r²SCAN response to a field in VASP, with no result: 4,477 s on 16 vCPUs (AMD EPYC)."]}